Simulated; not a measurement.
{"material": "GaN with Sc on 33.3% of the cation sites, with the dopants in quasi-random arrangement 4, stress-free", "wanted": "its permittivity, stiffness and piezoelectric constants", "series": ["GaN with 16 Sc on cation sites, in a cell of 48 formula units, stress-free: the dopants' arrangement changes", "GaN with n Sc on cation sites, in a cell of 48 formula units, with the dopants in quasi-random arrangement 4, stress-free: the number n changes"], "method": "Plane-wave PAW DFT in our DFT code, at 0 K, in a neutral periodic cell of 48 formula units, Ga32Sc16N48, with a smooth cutoff centred at 570 eV (510 in HSE06). Structures were searched with the learned potential PET-MAD, and relaxed on the forces of r²SCAN+rVV10. The cations are in one fixed quasi-random arrangement. The cell's a and c are relaxed, and it keeps its hexagonal shape. Values in r²SCAN, PBEsol, LDA and HSE06 are each relaxed again in that functional, on its own lattice. Gaps are between the last filled and the first empty level on four k-points that include Γ, after a search for lower electronic states. Optical permittivities and Born charges are by perturbation theory, on k-points that our DFT code refines. The ions' harmonic response, the stiffness and the Berry phases are by finite differences on a shifted 2×2×2 k-mesh, and in HSE06 on those four points.", "definitions": "Permittivities are relative and at fixed strain, stiffnesses are at fixed field, and piezoelectric constants are the proper ones. All are those of one domain, with no part from moving walls, hopping defects or a change of phase. Axis 3 is c, from a cation to the anion that it bonds along c, and the tensors are averaged about it. d33f = e33/C33 and e31f = e31 − e33·C13/C33 are a clamped film's, kt² = e33²/(e33² + ε₀·ε33·C33), and the sound speed is the longitudinal one at open circuit. The effective polar frequency is that at which one vibration with all the Born charges' strength would give the ions' part of the permittivity. The shifts are means along axis 3, for a field or a strain along it, and linearity is tested only there. Coordinations are Hoppe's effective ones.", "known_errors": ["Mean errors of r²SCAN+rVV10 against measurements at room temperature, with marks that were set beforehand: undoped wurtzites' stiffness, 5% on 15 values (mark 10%); undoped wurtzites' piezoelectric constants, 17% on 6 values (mark 20%); undoped wurtzites' static permittivity, 8% on 5 values (mark 15%); d33 in wurtzite alloys other than AlScN, 57% on 4 values (mark 30%), which misses; their gain in d33, 37% on 6 changes with doping (mark 50%); wurtzites' optical permittivity, 12% on 11 values (mark 10%) and 37% on 5 changes with doping (mark 50%), which misses.", "For GaN alone, the sizes were off by these amounts: static permittivity +0 to +1% (2 values); stiffness −2 to +5% (5 values); optical permittivity +1% (1 value).", "Most alloys' measured values are films' or resonators', and laboratories differ by up to about half, so that error may not all be the method's. Strained films, GaN's piezoelectric constants and hosts other than AlN, GaN and ZnO weren't checked against measurements.", "Against denser k-meshes, in three alloys, the semilocal permittivities, stiffnesses and e33 moved by 0.2% at most, and the shears' e by under 2%.", "In 8 polar cells VASP, along our DFT code's patterns of shifts, differed on average by 12.6% in the ions' part of ε33, 1.2% in e33 and 0.3% in C33.", "In 12 nitride alloys, the standard deviation between two or three quasi-random arrangements was 0 to 8% in e33, 1 to 12% in d33f and 0 to 5% in ε33."], "phases": {"wurtzite": {"static_permittivity_33": {"r²SCAN+rVV10": 13.25, "r²SCAN": 13.26, "PBEsol": 13.98, "LDA": 13.65, "HSE06": 12.78}, "static_permittivity_11": {"r²SCAN+rVV10": 10.65, "r²SCAN": 10.72, "PBEsol": 11.25, "LDA": 10.95, "HSE06": 10.29}, "optical_permittivity_33": {"r²SCAN+rVV10": 5.93, "r²SCAN": 5.91, "PBEsol": 6.46, "LDA": 6.37, "HSE06": 5.52}, "optical_permittivity_11": {"r²SCAN+rVV10": 5.76, "r²SCAN": 5.74, "PBEsol": 6.24, "LDA": 6.16, "HSE06": 5.36}, "e33_C_per_m2": {"r²SCAN+rVV10": 1.81, "r²SCAN": 1.69, "PBEsol": 1.76, "LDA": 1.89, "HSE06": 1.7}, "e31_C_per_m2": {"r²SCAN+rVV10": -0.53, "r²SCAN": -0.5, "PBEsol": -0.52, "LDA": -0.56, "HSE06": -0.5}, "e15_C_per_m2": {"r²SCAN+rVV10": -0.25, "r²SCAN": -0.23, "PBEsol": -0.25, "LDA": -0.27, "HSE06": -0.23}, "d33_pm_per_V": {"r²SCAN+rVV10": 13.2, "r²SCAN": 11.8, "PBEsol": 13.6, "LDA": 14.3, "HSE06": 11.6}, "d31_pm_per_V": {"r²SCAN+rVV10": -5.0, "r²SCAN": -4.5, "PBEsol": -5.2, "LDA": -5.5, "HSE06": -4.4}, "d15_pm_per_V": {"r²SCAN+rVV10": -3.2, "r²SCAN": -2.9, "PBEsol": -3.4, "LDA": -3.5, "HSE06": -2.8}, "d33f_pm_per_V": {"r²SCAN+rVV10": 7.83, "r²SCAN": 7.22, "PBEsol": 7.99, "LDA": 8.25, "HSE06": 7.15}, "e31f_C_per_m2": {"r²SCAN+rVV10": -1.5, "r²SCAN": -1.36, "PBEsol": -1.47, "LDA": -1.61, "HSE06": -1.37}, "thickness_coupling_kt2_percent": {"r²SCAN+rVV10": 10.8, "r²SCAN": 9.4, "PBEsol": 10.2, "LDA": 11.4, "HSE06": 9.7}, "C33_GPa": {"r²SCAN+rVV10": 231, "r²SCAN": 234, "PBEsol": 220, "LDA": 229, "HSE06": 237}, "C11_GPa": {"r²SCAN+rVV10": 288, "r²SCAN": 286, "PBEsol": 274, "LDA": 290, "HSE06": 293}, "C12_GPa": {"r²SCAN+rVV10": 144, "r²SCAN": 139, "PBEsol": 138, "LDA": 149, "HSE06": 140}, "C13_GPa": {"r²SCAN+rVV10": 123, "r²SCAN": 120, "PBEsol": 118, "LDA": 128, "HSE06": 121}, "C44_GPa": {"r²SCAN+rVV10": 79, "r²SCAN": 80, "PBEsol": 74, "LDA": 77, "HSE06": 83}, "sound_speed_along_c_km_per_s": {"r²SCAN+rVV10": 7.1, "r²SCAN": 7.12, "PBEsol": 6.92, "LDA": 7.01, "HSE06": 7.18}, "gap_eV": {"r²SCAN+rVV10": 2.93, "r²SCAN": 2.94, "PBEsol": 2.49, "LDA": 2.69, "HSE06": 3.73}, "lattice_constants_A": {"r²SCAN+rVV10": [3.301, 5.185], "r²SCAN": [3.306, 5.203], "PBEsol": [3.3, 5.187], "LDA": [3.271, 5.137], "HSE06": [3.305, 5.198]}, "what_explains_them_in_r²SCAN+rVV10": {"c_over_a": 1.571, "mean_u": 0.3869, "least_and_most_buckling_of_a_column_A": [0.46, 0.65], "volume_per_cation_site_A3": 24.46, "density_g_per_cm3": 5.124, "by_element": {"Ga": {"coordination": 4.0, "bond_A": 1.96, "bader_charge_e": 1.64, "born_charge_11_33_e": [2.71, 2.81], "shift_against_N_pm_per_MV_per_cm": 0.28, "shift_against_N_pm_per_percent_of_strain": 0.84}, "Sc": {"coordination": 4.0, "bond_A": 2.076, "bader_charge_e": 1.89, "born_charge_11_33_e": [3.04, 3.29], "shift_against_N_pm_per_MV_per_cm": 0.42, "shift_against_N_pm_per_percent_of_strain": 2.32}, "N": {"coordination": 3.9, "bond_A": 1.991, "bader_charge_e": -1.73, "born_charge_11_33_e": [-2.82, -2.97]}}, "largest_shear_stress_that_the_held_shape_leaves_GPa": 0.4, "effective_polar_frequency_11_33_per_cm": [540, 466], "ions'_part_of_the_permittivity_33": {"linear": 7.32, "between fields of ±1 MV/cm": 7.32}, "with_the_ions_clamped": {"e33_C_per_m2": -0.87, "C33_GPa": 359}, "ions'_part_of_e33_C_per_m2": {"linear": 2.68, "between strains of ±0.5%": 2.68}}}}, "changes": {"from": "GaN with Sc on 33.3% of the cation sites, stress-free", "the wurtzite phase's static permittivity along c": {"r²SCAN+rVV10": 0.1, "r²SCAN": 0.07, "PBEsol": 0.09, "LDA": 0.12, "HSE06": 0.06, "methods_agree_on_the_sign": "yes"}, "the wurtzite phase's e33, in C/m²": {"r²SCAN+rVV10": 0.06, "r²SCAN": 0.05, "PBEsol": 0.05, "LDA": 0.07, "HSE06": 0.04, "methods_agree_on_the_sign": "yes"}, "the wurtzite phase's d33 with its plane clamped, in pm/V": {"r²SCAN+rVV10": 0.35, "r²SCAN": 0.28, "PBEsol": 0.3, "LDA": 0.38, "HSE06": 0.23, "methods_agree_on_the_sign": "yes"}, "the wurtzite phase's thickness coupling kt², in %": {"r²SCAN+rVV10": 0.7, "r²SCAN": 0.5, "PBEsol": 0.6, "LDA": 0.7, "HSE06": 0.4, "methods_agree_on_the_sign": "yes"}, "the wurtzite phase's C33, in GPa": {"r²SCAN+rVV10": -3, "r²SCAN": -2, "PBEsol": -2, "LDA": -3, "HSE06": -2, "methods_agree_on_the_sign": "yes"}}, "r²SCAN+rVV10_structure_of_the_wurtzite_phase": {"cell_A": [[9.902, 0.0, 0.0], [0.0, 11.434, 0.0], [0.0, 0.0, 10.369]], "fractional_positions": {"Ga": "0.0007 0.9974 0.9987; 0.0018 0.1665 0.2551; 0.1636 0.4237 0.2564; 0.0000 0.9959 0.5034; 0.0041 0.1649 0.7490; 0.1615 0.4141 0.7495; 0.0008 0.5049 0.0015; 0.1619 0.7519 0.0030; 0.0042 0.6650 0.2510; 0.1656 0.9197 0.2525; 0.0036 0.5049 0.5023; 0.1613 0.7528 0.4982; 0.0001 0.6678 0.7517; 0.1580 0.9160 0.7492; 0.3315 0.1623 0.2569; 0.3320 0.9942 0.5067; 0.4955 0.2502 0.5078; 0.3262 0.1666 0.7471; 0.4954 0.4173 0.7524; 0.4987 0.7514 0.9996; 0.3259 0.6685 0.2554; 0.3295 0.5015 0.5056; 0.5015 0.7506 0.5024; 0.5051 0.9138 0.7547; 0.6715 0.9950 0.0014; 0.8439 0.4158 0.2532; 0.8402 0.2523 0.5054; 0.8420 0.4220 0.7509; 0.8389 0.7501 0.9982; 0.8375 0.7487 0.5049; 0.6700 0.6712 0.7532; 0.8361 0.9126 0.7546", "Sc": "0.1631 0.2503 0.0078; 0.1662 0.2502 0.4874; 0.3259 0.9951 0.9885; 0.4970 0.2450 0.9913; 0.4904 0.4155 0.2494; 0.3249 0.5095 0.9933; 0.4914 0.9142 0.2440; 0.3298 0.6733 0.7386; 0.8395 0.2485 0.9926; 0.6694 0.1712 0.2535; 0.6680 0.9934 0.4981; 0.6698 0.1649 0.7394; 0.6719 0.5029 0.9921; 0.6699 0.6648 0.2460; 0.8455 0.9135 0.2439; 0.6687 0.4978 0.5027", "N": "0.0125 0.0084 0.1867; 0.1681 0.2543 0.2161; 0.9899 0.1571 0.4429; 0.1661 0.4294 0.4439; 0.9967 0.0006 0.6916; 0.1641 0.2494 0.6907; 0.0044 0.1549 0.9355; 0.1549 0.4196 0.9369; 0.0025 0.5020 0.1912; 0.1646 0.7538 0.1945; 0.9996 0.6670 0.4402; 0.1660 0.9176 0.4425; 0.0028 0.5049 0.6901; 0.1523 0.7571 0.6847; 0.0018 0.6670 0.9406; 0.1510 0.9083 0.9357; 0.3205 0.0047 0.1890; 0.4892 0.2432 0.1919; 0.3434 0.1563 0.4465; 0.4890 0.4136 0.4509; 0.3322 0.9962 0.6990; 0.4894 0.2530 0.6982; 0.3249 0.1652 0.9331; 0.4965 0.4194 0.9423; 0.3194 0.5084 0.1940; 0.4890 0.7406 0.1877; 0.3322 0.6684 0.4497; 0.4895 0.9109 0.4442; 0.3290 0.4942 0.6964; 0.5106 0.7535 0.6909; 0.3297 0.6838 0.9374; 0.5097 0.9138 0.9453; 0.6695 0.9983 0.1951; 0.8469 0.2542 0.1935; 0.6679 0.1753 0.4606; 0.8479 0.4139 0.4429; 0.6704 0.9884 0.6965; 0.8465 0.2581 0.6954; 0.6700 0.1555 0.9415; 0.8462 0.4222 0.9366; 0.6748 0.4894 0.1977; 0.8463 0.7421 0.1843; 0.6688 0.6730 0.4471; 0.8444 0.9086 0.4439; 0.6671 0.5010 0.7063; 0.8363 0.7481 0.6949; 0.6683 0.6792 0.9430; 0.8364 0.9145 0.9460"}}, "run_times": ["one phase's search with PET-MAD, and its r²SCAN+rVV10 relaxations in our DFT code, 2 runs (96 atoms): 120 to 127 s each on 8 vCPUs (AMD EPYC).", "r²SCAN+rVV10 relaxations and responses to fields and strains, for 1 phase, in our DFT code (96 atoms): 116 s on one H200.", "the phases relaxed again in r²SCAN, in our DFT code, with steps from PET-MAD (96 atoms): 80 s on 8 vCPUs (AMD EPYC).", "r²SCAN relaxations and responses to fields and strains, for 1 phase, in our DFT code (96 atoms): 70 s on one H200.", "the phases relaxed again in PBEsol, in our DFT code, with steps from PET-MAD (96 atoms): 61 s on 8 vCPUs (AMD EPYC).", "PBEsol relaxations and responses to fields and strains, for 1 phase, in our DFT code (96 atoms): 64 s on one H200.", "the phases relaxed again in LDA, in our DFT code, with steps from PET-MAD (96 atoms): 51 s on 8 vCPUs (AMD EPYC).", "LDA relaxations and responses to fields and strains, for 1 phase, in our DFT code (96 atoms): 56 s on one H200.", "HSE06 relaxations and responses to fields and strains, for 1 phase, in our DFT code (96 atoms): 205 s on one H200."]}